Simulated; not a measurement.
{"formula": "CaAl2O4", "space_group": "P2_1/m", "property": "point defect", "of": {"defect": "interstitial O"}, "method": {"name": "r²SCAN supercell at one k-point, searched from several starting structures in PBEsol, corrected for its size, and set against HSE06's band edges", "program": "VASP 6.6.1, with our DFT code for the band edges and the permittivity, and pydefect 0.10.1 for the correction", "known_error": "This sort of defect wasn't checked systematically, but donors' levels deeper than 0.1 eV were 0.4 eV from measured ones on average, and anion vacancies' 0.6 eV; formation energies were 0.5 eV off for Schottky and Frenkel pairs, nearly all in halides, and a like calculation of neutral oxygen vacancies was 0.8 eV off."}, "notes": ["Charges from +2 to −2 were calculated, in a supercell of 112 atoms whose images lie 11.0 Å apart. There, at one mean-value k-point, away from Γ, VASP relaxed 16 defect structures with PBEsol, and then, with r²SCAN, the best at each charge that the defect held. A relaxation stops, often at its first step in the second functional, once it is predicted to gain under 4 meV more in the first or 8 meV in the second, and that gain is counted. One that runs out of steps may have up to 50 meV left. The size correction (after Kumagai and Oba) uses a static permittivity of 8.9 to 10.4 by axis.", "Each charge's spin was chosen in PBEsol, at a k-point that splits degenerate levels, so a higher one may be the true one. Only its likeliest places were calculated, so a lower one may have been missed. Only the nearest neighbours are listed, so longer bonds may be left out. HSE06 often makes so wide a gap too narrow, by a few tenths of an eV or, in the widest, by over 2 eV, so levels may lie further from one edge or both than is given, and one just inside the true gap may be missed. The edges' error also passes into the formation energies of charged states, and of those with a shallow or localised carrier.", "The remaining notes are on the crystal's structure and ground state.", "The gap in r²SCAN is typically 20 to 30% too narrow, by our tests."], "caution": "Some of these results are doubtful; see the notes after them.", "values": {"host_band_gap_eV": 6.88, "stable_charges": [1, 0, -1, -2], "further_charges_may_be_stable": true, "transition_levels": [{"charges": "+1/0", "above_valence_band_eV": 1.12, "below_conduction_band_eV": 5.76}, {"charges": "0/-1", "above_valence_band_eV": 2.69, "below_conduction_band_eV": 4.19}, {"charges": "-1/-2", "above_valence_band_eV": 3.82, "below_conduction_band_eV": 3.06}], "formation_energy_with_fermi_level_at_valence_band_top_eV": {"+1": 1.96, "0": 3.08, "-1": 5.77, "-2": 9.59}, "formation_energy_with_fermi_level_in_mid_gap_eV": 2.33, "growth_for_these_energies": {"favours_the_defect": "most", "chemical_potentials_from_elements_at_0_K_eV": {"O": -1.1}, "in_equilibrium_with": ["O₂ gas at 1000 K and 1 bar"]}, "opposite_growth": {"chemical_potentials_from_elements_at_0_K_eV": {"O": -5.55}, "in_equilibrium_with": ["solid CaAl₂ from the Materials Project"], "adds_to_formation_energy_eV": 4.45}, "unpaired_electrons": {"+1": 1, "0": 0, "-1": 1, "-2": 0}, "capture_of_a_carrier": {"charge_before": -2, "captures": "hole", "zero_phonon_line_eV": 3.82, "relaxation_energy_eV": 1.34, "mean_phonon_energy_meV": 64, "huang_rhys_factor": 21.0, "classical_barrier_to_nonradiative_capture_eV": 1.14, "emission_peak_if_radiative_eV": 2.48, "emission_width_at_300_K_eV": 0.75}}, "structure": {"cell": {"a": 5.559, "b": 3.762, "c": 7.052, "beta": 101.4}, "sites": [["Ca", "2e", 0.2312, 0.25, 0.4282], ["Al", "2e", 0.3464, 0.25, 0.8712], ["Al", "2e", 0.8442, 0.25, 0.8877], ["O", "2e", 0.0424, 0.25, 0.6969], ["O", "2e", 0.1433, 0.25, 0.0746], ["O", "2e", 0.5568, 0.25, 0.6934], ["O", "2e", 0.6421, 0.25, 0.0715]], "relaxed_in": "r²SCAN", "starting_structure": "a calculated one from the Materials Project"}, "ground_state": {"method": "r²SCAN", "program": "our DFT code", "energy_above_hull_meV_per_atom": 0, "magnetic_order": "none"}, "notes_on_the_results": {"notes": ["Aligned by the mean electrostatic potential, HSE06's valence-band top lies 0.81 eV below r²SCAN's, and its conduction-band bottom 0.36 eV above r²SCAN's, whose gap is 5.71 eV with the supercell's settings. Unless it is said below, a deep level stays put while those edges move, so its depth changes by that edge's shift.", "It isn't clear whether one of its orbitals shifts with a band edge from r²SCAN to HSE06, which leaves its level (+2/+1) unsettled.", "At a charge of −2, it has 4 Ca at 2.15 to 2.40 Å, 7 O at 2.42 to 2.62 Å and 2 Al at 2.55 Å. At a charge of −1, with one unpaired electron and 80% of the atoms' spin on one O, it has 4 Ca at 2.22 to 2.54 Å, 7 O at 2.33 to 2.60 Å and 2 Al at 2.70 Å. At a charge of 0, it has 1 O at 1.46 Å. At a charge of +1, with one unpaired electron and 86% of the atoms' spin on four O, it has 1 O at 1.40 Å. At a charge of +2, it has 1 O at 1.40 Å.", "From its element at 0 K, whatever else that would form, it costs 1.10 eV less.", "At a charge of −2 the defect can capture a hole from the valence-band top, which frees 3.82 eV. The atoms then move, by 2.2 amu^½ Å in mass-weighted distance, and give 1.34 eV to phonons, so the emission peaks at 2.48 eV. Of that relaxation, 0.42 eV is the correction for the cell's size, mostly for the ions' polarisation beyond it. The motion and its forces are only those within the cell. By the forces that set off that motion, the phonons' mean energy is 64 meV, and so the Huang–Rhys factor is 21. That makes the band 0.69 eV wide at half its height in the cold, and 0.75 eV at 300 K. The two states' parabolas cross 1.1 eV up, which is the classical barrier to capture without light. Any error in HSE06's gap passes into these energies. Stiff modes rule the phonons' mean energy, so the Huang–Rhys factor is a lower bound. The hole is taken from its band's edge, though by this method it first traps itself in this crystal, by 0.69 eV, which would lower the zero-phonon line by as much. In our tests in GaN, this method's emission peaks were 0.15 to 0.9 eV too low.", "At a charge of +2, but for the move of the valence-band top to HSE06's, holes are bound hardly more deeply than in the perfect crystal, if at all, and may lie on the host. So that charge isn't counted. Whether a charge more positive than +1 is stable isn't known, since that turns on an energy that this method can't give.", "These numbers aren't settled, and are only for information. With the Fermi level at the valence-band top, the formation energy came out at 1.91 eV at a charge of +2. Counted from the valence-band top, the runs put the level (+2/+1) at 0.05 eV.", "O₂ is taken as no richer than at 1000 K and 1 bar, and all else is at 0 K. With the Fermi level less than 2.09 eV below the conduction-band bottom its energy is below zero, so it would form until it had pushed the Fermi level back."]}, "run_times": {"this_property": ["Our DFT code, r²SCAN single point (14 atoms, 60 k-points): 4 s on 4 vCPUs (AMD EPYC).", "Our DFT code, HSE06 single point with band energies (14 atoms, 36 k-points, bands at 4 k-points): 27 s on 16 vCPUs (AMD EPYC).", "Our DFT code, r²SCAN single point with band energies (14 atoms, 128 k-points, bands at 4 k-points): 10 s on 4 vCPUs (AMD EPYC).", "Our DFT code, r²SCAN DFPT Γ-point phonons, permittivity and Born charges with their ground state (14 atoms, 60 k-points, further k-points of its own for the field's response): 17 s on 16 vCPUs (AMD EPYC).", "pydefect, finite-size charge corrections, 17 runs: 1 to 3 s each on 4 vCPUs (AMD EPYC), summing to 35 s.", "Its runs, timed or not, include those on the perfect crystal, and any on an element, but not those behind its hull of competing phases."]}}